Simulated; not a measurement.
{"formula": "V3Se4", "space_group": "C2/m", "property": "phonon spectrum", "method": {"name": "harmonic phonons by finite displacements in r²SCAN", "program": "The DFT code for the forces and phonopy 4.13 for the interpolation, with our own scripts for the force constants and sums", "known_error": "In our tests on crystals that r²SCAN makes magnetic metals, the highest optical frequency at Γ, without any longitudinal shift, was typically 4% from the measured one and at worst 19% (12 crystals), but it gave a stable ferromagnet (hcp Co) a large imaginary mode in two programs."}, "notes": ["The force constants are from frozen waves at 12 distinct wavevectors, on a superlattice that is at least 12 Å across.", "Its magnetic state has less symmetry than its space group, as has any distortion that comes with it, which can split modes, and where it makes two kinds of one named point, the softer is listed.", "The electrons are smeared by 0.15 eV, which weakens any anomaly that comes from the Fermi surface.", "The sums over the modes are given whether or not the crystal survives to each temperature, and leave out anharmonicity, thermal expansion, the electrons' part and the spins' part.", "The k-points can move a metal's low modes far: in our tests a denser mesh raised one by half in one metal, and made a large imaginary one real in another.", "An instability that the Fermi surface causes between the calculated wavevectors could be missed, as could a weak one to a uniform strain.", "The Debye temperature is that of a Debye spectrum with the same mean frequency, and can lie far from the usual one, which rests on the sound waves.", "The dispersion's lines are in the reciprocal axes of the conventional cell, and run from Γ up to the wave that doubles the primitive cell. A point with * is interpolated, which is least sure for the lowest branches, and can make a real mode imaginary. The moments make some equivalent directions unlike. Each line is only one of those, and its indices don't say which.", "Wavevectors q are in the reciprocal axes of the conventional cell.", "The remaining notes are on the crystal's structure and ground state.", "r²SCAN can give a metal moments that are too large, or that the real one lacks, and can choose the wrong order.", "r²SCAN's large moments on V made several metals' volumes over 5% too large in our tests."], "caution": "Some of these results are doubtful; see the notes after them.", "values": {"has_imaginary_modes": false, "highest_frequency_cm-1": 302, "optical_frequencies_at_gamma_cm-1": [110, 127, 129, 138, 154, 164, 168, 180, 196, 203, 212, 229, 233, 253, 254, 269, 269, 286], "frequencies_at_zone_boundary_cm-1": {"q = (1, 0, 1/2)": [58, 60, 93, 106, 107, 131, 132, 135, 158, 169, 182, 190, 202, 222, 238, 238, 243, 260, 267, 270, 279], "q = (1, 0, 0)": [69, 79, 102, 106, 107, 118, 133, 152, 157, 158, 165, 197, 215, 224, 236, 241, 251, 257, 265, 278, 302], "q = (0, 0, 1/2)": [71, 83, 87, 91, 113, 125, 129, 136, 166, 175, 180, 194, 213, 217, 234, 235, 243, 257, 272, 282, 289], "q = (1/2, 1/2, 0)": [89, 96, 119, 126, 129, 138, 154, 159, 163, 167, 176, 195, 199, 207, 214, 225, 238, 244, 252, 264, 266], "q = (1/2, 1/2, 1/2)": [92, 107, 111, 121, 124, 138, 152, 153, 163, 170, 172, 199, 202, 209, 214, 227, 237, 242, 253, 268, 280]}, "dispersion_cm-1": {"(ζ, 0, 0)": {"ζ = 0": [0, 0, 0, 110, 127, 129, 138, 154, 164, 168, 180, 196, 203, 212, 229, 233, 253, 254, 269, 269, 286], "ζ = 1/4*": [22, 24, 37, 110, 128, 131, 136, 148, 163, 169, 179, 194, 206, 216, 227, 235, 253, 256, 266, 270, 289], "ζ = 1/2*": [43, 46, 70, 110, 127, 128, 134, 140, 160, 166, 178, 192, 214, 221, 230, 236, 251, 261, 265, 269, 294], "ζ = 3/4*": [61, 67, 95, 109, 114, 120, 133, 147, 158, 161, 171, 195, 216, 222, 236, 238, 250, 259, 266, 274, 300], "ζ = 1": [69, 79, 102, 106, 107, 118, 133, 152, 157, 158, 165, 197, 215, 224, 236, 241, 251, 257, 265, 278, 302]}, "(0, ζ, 0)": {"ζ = 0": [0, 0, 0, 110, 127, 129, 138, 154, 164, 168, 180, 196, 203, 212, 229, 233, 253, 254, 269, 269, 286], "ζ = 1/4*": [62, 74, 94, 123, 125, 138, 151, 159, 163, 167, 176, 179, 206, 215, 228, 230, 244, 250, 258, 267, 277], "ζ = 1/2*": [93, 102, 116, 120, 132, 143, 152, 160, 165, 169, 175, 189, 205, 212, 218, 225, 237, 240, 255, 263, 270], "ζ = 3/4*": [84, 87, 94, 114, 133, 134, 143, 150, 163, 169, 186, 195, 213, 219, 228, 231, 237, 246, 256, 269, 288], "ζ = 1": [69, 79, 102, 106, 107, 118, 133, 152, 157, 158, 165, 197, 215, 224, 236, 241, 251, 257, 265, 278, 302]}, "(0, 0, ζ)": {"ζ = 0": [0, 0, 0, 110, 127, 129, 138, 154, 164, 168, 180, 196, 203, 212, 229, 233, 253, 254, 269, 269, 286], "ζ = 1/8*": [22, 24, 39, 110, 123, 128, 135, 151, 165, 168, 185, 194, 204, 214, 228, 234, 249, 259, 266, 271, 287], "ζ = 1/4*": [43, 47, 75, 107, 113, 126, 131, 145, 165, 171, 187, 192, 208, 217, 229, 236, 244, 262, 267, 274, 288], "ζ = 3/8*": [62, 67, 96, 98, 108, 121, 129, 140, 166, 174, 182, 194, 213, 216, 233, 237, 242, 259, 271, 279, 289], "ζ = 1/2": [71, 83, 87, 91, 113, 125, 129, 136, 166, 175, 180, 194, 213, 217, 234, 235, 243, 257, 272, 282, 289]}}, "density_of_states": {"bin_width_cm-1": 20, "percent_of_modes": [0, 0, 1, 3, 6, 9, 10, 9, 12, 7, 9, 13, 9, 9, 3, 0]}, "mean_frequency_cm-1": 181, "mean_frequency_by_element_cm-1": {"V": 204, "Se": 164}, "debye_temperature_of_the_mean_frequency_K": 348, "widest_gap_cm-1": 0, "zero_point_energy_meV_per_atom": 33.7, "vibrational_free_energy_meV_per_atom": {"50 K": 33, "100 K": 31, "200 K": 14, "298 K": -13, "600 K": -139, "1000 K": -365}, "vibrational_entropy_J_per_K_mol_atoms": {"50 K": 2.2, "100 K": 9.1, "200 K": 21.9, "298 K": 30.9, "600 K": 47.7, "1000 K": 60.3}, "isochoric_heat_capacity_J_per_K_mol_atoms": {"50 K": 5.5, "100 K": 14.7, "200 K": 21.5, "298 K": 23.3, "600 K": 24.5, "1000 K": 24.8}, "isochoric_specific_heat_at_298_K_J_per_g_K": 0.347, "mean_on_site_force_constant_N_per_m": {"V": 137, "Se": 140}, "rms_displacement_along_one_axis_at_298_K_Å": {"V": 0.08, "Se": 0.076}, "rms_displacement_along_one_axis_at_0_K_Å": {"V": 0.044, "Se": 0.039}, "rms_displacement_by_axis_at_298_K_Å": {"V": {"a": 0.078, "b": 0.084, "c": 0.078}, "Se": {"a": 0.077, "b": 0.077, "c": 0.074}}}, "structure": {"cell": {"a": 13.303, "b": 3.601, "c": 6.352, "beta": 116.88}, "sites": [["V", "2a", 0, 0, 0], ["V", "4i", 0.2571, 0, 0.2914], ["Se", "4i", 0.1146, 0, 0.4479], ["Se", "4i", 0.3647, 0, 0.0257]], "relaxed_in": "r²SCAN", "starting_structure": "a measured one from the Crystallography Open Database"}, "ground_state": {"method": "r²SCAN", "program": "dft", "energy_above_hull_meV_per_atom": 0, "magnetic_order": "antiferromagnetic"}, "notes_on_the_results": {"notes": ["The zone's boundary is listed only where a wave doubles the cell. The softest mode there has 66% of its kinetic energy on Se and 34% on V.", "The spectrum has no gap wider than 6 cm⁻¹.", "It's calculated as a metal, without LO–TO splitting, so if the real crystal has a gap, the top of each band of modes may be too low.", "The forces are those of its calculated antiferromagnetic order at 0 K.", "The remaining notes are on the crystal's structure and ground state.", "Its volume ends 6% larger than in the measured structure from which it began, which is beyond the usual error.", "In its magnetic order, a distortion strains the crystal by up to 1.1% and shifts atoms by up to 0.04 Å, which is averaged out in the structure that is given.", "The ground state's bands, in r²SCAN, touch or overlap only slightly, and that functional can close a real gap."]}, "run_times": {"this_property": ["r²SCAN single point, 153 runs (spin-polarised): from 53 s (14 atoms, 384 k-points) to 9.0 min (28 atoms, 192 k-points) on 16 vCPUs (AMD EPYC), summing to 8.5 h.", "phonopy, phonon spectrum and thermal properties from given force constants (7 atoms): 2 s on 4 vCPUs (AMD EPYC).", "phonopy, phonon density of states from given force constants (7 atoms): 2 s on 4 vCPUs (AMD EPYC).", "phonopy, phonon dispersion from given force constants (7 atoms): 1 s on 4 vCPUs (AMD EPYC).", "Together these used 136 vCPU-hours."]}}